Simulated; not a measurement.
{"formula": "MnTiO3", "space_group": "R-3", "property": "relaxed structure and ground state", "method": {"name": "BEEF-vdW", "program": "VASP 6.6.1", "in_general": "The crystal is relaxed with density functional theory in VASP, a plane-wave PAW code, using BEEF-vdW, a nonlocal van der Waals functional that was trained on molecules, solids and surfaces, with spin. DFT starts from a learned potential's guess (PET-MAD or PET-OMat) where that lies near the starting structure, and from the starting structure too where the guess goes far. A few collinear magnetic orders are tried wherever a moment survives, and the relaxation keeps the starting symmetry unless such an order lowers it. All this is at 0 K, for perfectly ordered crystals, without zero-point energy, spin–orbit coupling or a Hubbard U. VASP gives the energies, forces and stresses, and our own optimiser moves the atoms and the cell, with the stress corrected for the finite cutoff."}, "structure": {"cell": {"a": 5.171, "c": 14.454}, "sites": [["Mn", "6c", 0, 0, 0.1415], ["Ti", "6c", 0, 0, 0.3541], ["O", "18f", 0.0132, 0.3729, 0.9225]], "relaxed_in": "BEEF-vdW", "starting_structure": "a measured one from the Crystallography Open Database", "before_relaxation": {"space_group": "R-3", "cell": {"a": 5.139, "c": 14.286}, "sites": [["Mn", "6c", 0, 0, 0.1398], ["Ti", "6c", 0, 0, 0.3522], ["O", "18f", 0.0133, 0.3759, 0.9241]]}}, "values": {"volume_Å3_per_atom": 11.16, "density_g_per_cm3": 4.49, "formation_energy_eV_per_atom": -2.496, "band_gap_eV": 1.66, "least_direct_gap_eV": 1.74, "magnetic_order": "antiferromagnetic", "net_spin_moment_μB_per_formula_unit": 0.0, "largest_atomic_spin_moment_μB": 4.03}, "measured": ["Measured at an unlisted temperature: a = 5.139 Å and c = 14.286 Å (Liferovich and Mitchell, Physics and Chemistry of Minerals, 2005; COD 9007384). The relaxed volume is 2.4% larger. In the measured cell, the relaxed fractional coordinates put every atom within 0.03 Å of its measured place."], "notes_on_the_results": {"notes": ["Relaxed MnTiO₃: space group R-3, 10 atoms in the primitive cell, 11.16 Å³ per atom, 4.49 g/cm³", "Neighbours: Mn has 6 O (3 at 2.11 and 3 at 2.29 Å) [MnO₆ octahedron, angles 74 to 102°]. Ti has 6 O (3 at 1.89 and 3 at 2.13 Å) [TiO₆ octahedron, uneven bonds, angles 80 to 103°]. O has 2 Ti at 1.89 and 2.13 Å and 2 Mn at 2.11 and 2.29 Å. The shortest Ti–Ti distance is 3.05 Å, Mn–Mn 3.07 Å and Mn–Ti 3.07 Å.", "Formation energy: −2.496 eV per atom, from α-Mn (space group I-43m, taken as ferrimagnetic, unlike the real metal), hcp Ti (space group P6_3/mmc) and O₂ molecules.", "Magnetism: antiferromagnetic, with no net moment. Spins are opposed in all of the Mn–Mn pairs at 3.07 Å and in all at 4.09 Å. The spins form alternating (012) layers, 1.6 to 2.2 Å apart. The moments within atomic spheres, whose radii are about 0.4 of each atom's shortest bond and so grow with it, are Mn ±4.03 μB.", "This is the lowest state found from eight collinear starts. On the structure relaxed from parallel spins, rougher runs with fewer k-points give the states these energies in meV per Mn, by the share of Mn–Mn pairs that are opposed: this order (all at 3.10 Å and all at 4.01 Å), −56; all at 3.10 Å and none at 4.01 Å, −54; 2/3 at 3.10 Å and none at 4.01 Å, −43; 2/3 at 3.10 Å and all at 4.01 Å, −39; parallel, 0. With each relaxed and with the full k-points, this state lies 58 meV per Mn below parallel spins. The list leaves out further states, from −25 up.", "Band gap (BEEF-vdW): 1.66 eV, indirect, from a point near k = (0.44, −0.06, 0.8) to the zone-boundary point k = (0, 0.5, 1). The least direct gap is 1.74 eV, at a point near k = (0.1, 0.39, 0.37). Here k is in the reciprocal axes of the conventional cell."]}, "run_times": {"this_calculation": ["VASP, BEEF-vdW single point, 6 runs (10 atoms, spin-polarised): from 37 s (50 k-points, light settings) to 3.1 min (6×6×6 k-mesh) on 16 vCPUs, summing to 9.3 min.", "VASP, BEEF-vdW single point, 6 runs (20 atoms, spin-polarised, light settings): from 51 s (25 k-points) to 4.4 min (32 k-points) on 32 vCPUs, summing to 14 min.", "The learned potential PET-OMat, finite-difference Hessian to precondition DFT's relaxation, 2 runs (10 atoms): 10 to 14 s each on 4 vCPUs (Intel Xeon).", "VASP, BEEF-vdW relaxation, 2 runs (10 atoms, 50 k-points, spin-polarised, 3 steps): 2.1 to 3.1 min each on 16 vCPUs.", "VASP, BEEF-vdW single point with band energies (10 atoms, 200 k-points, bands at 144 k-points, spin-polarised): 5.0 min on 16 vCPUs (Intel Xeon).", "Together these used 13 vCPU-hours."]}}